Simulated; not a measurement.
{"formula": "RhPTe", "space_group": "P2_1/c", "property": "relaxed structure and formation energy", "method": {"name": "r²SCAN", "program": "dft", "known_error": "On compounds other than oxides and halides in our tests, it missed measured formation enthalpies by 0.06 eV per atom and volumes by 1.6% on average. Its competing phases and elements may have used any of our builds. Put on one zero, their energies agreed within 0.13 meV per atom in nine of ten, but about one magnetic run in fifty ended in another state."}, "notes": ["A learned potential took the relaxation's first steps, and DFT finished it. No distortion of lower symmetry was looked for, except any that an order of spins or orbitals brings, so the crystal may be unstable against one.", "The values with spin–orbit coupling rest on a further run, with no atom moved. All the others leave it out.", "The hull is built from a list of measured and predicted phases of these elements, in the same method. Most of those were relaxed by a learned potential and then loosely by DFT, which in a few left the potential's cell as it was.", "In our tests the cohesive energies of 22 transition metals missed by 0.4 eV per atom on average, and a compound carries its elements' errors in proportion.", "The formation energy is relative to fcc Rh, black P (measured enthalpies usually start from red P or else from white P, which lies higher) and trigonal Te."], "caution": "Some of these results are doubtful; see the notes after them.", "structure": {"cell": {"a": 6.308, "b": 6.069, "c": 6.237, "beta": 104.4}, "sites": [["Rh", "4e", 0.2228, 0.0226, 0.2405], ["P", "4e", 0.131, 0.1261, 0.8627], ["Te", "4e", 0.3418, 0.6222, 0.1581]], "relaxed_in": "r²SCAN", "before_relaxation": {"source": "a calculated one from the Alexandria database", "space_group": "P2_1/c", "cell": {"a": 6.331, "b": 6.095, "c": 6.263, "beta": 103.94}, "sites": [["Rh", "4e", 0.2229, 0.0233, 0.2407], ["P", "4e", 0.1302, 0.1267, 0.8639], ["Te", "4e", 0.3426, 0.6225, 0.1576]]}}, "values": {"formation_energy_eV_per_atom": -0.593, "energy_above_hull_meV_per_atom": 16, "cohesive_energy_eV_per_atom": 4.29, "band_gap_eV": 0.16, "gap_is_direct": false, "least_direct_gap_eV": 0.69, "density_g_per_cm3": 7.51, "volume_Å3_per_atom": 19.27, "magnetic_order": "none", "formation_energy_with_spin_orbit_eV_per_atom": -0.587, "band_gap_with_spin_orbit_eV": 0.15, "least_direct_gap_with_spin_orbit_eV": 0.57, "dimensions_of_bonding": 3, "is_polar": false, "nearest_neighbours_Å": {"Rh–P": 2.34, "P–Te": 2.55}, "neighbours": {"Rh": "3 P (1 at 2.34, 1 at 2.37 and 1 at 2.38 Å) and 3 Te (1 at 2.63, 1 at 2.67 and 1 at 2.73 Å) [RhP₃Te₃ octahedron, angles 80 to 99°]", "P": "3 Rh (1 at 2.34, 1 at 2.37 and 1 at 2.38 Å) and 1 Te at 2.55 Å", "Te": "1 P at 2.55 Å and 3 Rh (1 at 2.63, 1 at 2.67 and 1 at 2.73 Å)"}, "shortest_distances_of_other_pairs_Å": {"Rh–Rh": 3.57}, "lowest_mixture_of_other_formulas": [{"formula": "RhP2", "space_group": "P2_1/c", "share_of_atoms": 0.5, "formation_energy_eV_per_atom": -0.741, "structure_is_from": "the Materials Project"}, {"formula": "RhTe2", "space_group": "C2/m", "share_of_atoms": 0.5, "formation_energy_eV_per_atom": -0.469, "structure_is_by_analogy": true}], "energy_above_that_mixture_meV_per_atom": 12}, "notes_on_the_results": {"notes": ["With a gap as narrow as this crystal's, r²SCAN can put the wrong valley lowest, as it does in Ge.", "Through its 3 P, Rh shares an edge with 1 Rh, and corners with 4 Rh (Rh–P–Rh 122 to 123°). That count leaves out Te.", "The crystal lies 16 meV per atom above another structure of this formula, one from Alexandria in space group Pbca. That structure has a formation energy of −0.610 eV per atom and 19.0 Å³ per atom, and is listed with 24 atoms in its primitive cell. On its own mesh of k-points, that structure's gap is 0.8 eV in r²SCAN (a full calculation, which looks between those k-points, may find it up to 1 eV narrower, or closed).", "The RhTe₂ in the mixture lies 37 meV per atom below a measured form, which is in space group Pa-3 (COD 4124648).", "No moments survive from a start with parallel spins.", "The band gap is indirect, from a point near k = (0.38, 0, −0.39) to a point near k = (0.45, 0.44, −0.54). The least direct gap lies at a point near k = (0.47, 0.47, −0.52). Here k is in the reciprocal axes of the conventional cell.", "In r²SCAN, a gap as narrow as this crystal's is often half the real one, or less."]}, "run_times": {"relaxation_and_ground_state": ["The learned potential PET-MAD, first guess at the structure, which DFT may not use (12 atoms): 11 s on 4 vCPUs (AMD EPYC).", "r²SCAN single point, 6 runs (12 atoms): from 5 s (48 k-points, light settings) to 19 s (150 k-points) on 4 vCPUs (AMD EPYC), summing to 78 s.", "r²SCAN relaxation (12 atoms, 90 k-points, 6 steps): 24 s on 16 vCPUs (Intel Xeon).", "r²SCAN single point with band energies, 2 runs (12 atoms, 96 k-points): 10 s (bands at 60 k-points) and 16 s (bands at 180 k-points) on 16 vCPUs (AMD EPYC).", "r²SCAN single point with band energies (12 atoms, 96 k-points, bands at 44 k-points): 17 s on 4 vCPUs (AMD EPYC).", "r²SCAN+SOC single point with band energies (12 atoms, 48 k-points, bands at 16 k-points): 8 s on 16 vCPUs (AMD EPYC).", "Together these used 23 vCPU-minutes."]}}